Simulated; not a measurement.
{"property": "adsorption energy", "adsorbate": "HF", "adsorbate_name": "hydrogen fluoride", "adsorbate_formula": "HF", "surface": "bare rutile TiO₂(110)", "series": ["Adsorption of the hydrides of C, N, O and F on bare rutile TiO₂(110), changing the element", "Adsorption of the hydrogen halides on bare rutile TiO₂(110), changing the halogen", "Adsorption of fluorinating gases on bare rutile TiO₂(110), changing the gas", "Adsorption of HF on the bare (110) faces of rutile oxides, changing the metal", "Adsorption of HF on bare TiO₂ and SrTiO₃, changing the form and face", "Adsorption of HF on rutile TiO₂(110), changing how the surface is ended"], "definition": "The energy of the slab with one adsorbate, less those of the relaxed clean slab and the free adsorbate, so that a negative one means binding. It has no zero-point, thermal or spin–orbit term.", "method": "Plane-wave PAW DFT, with a dipole correction and Gaussian smearing of 0.01 eV, extrapolated to none. r²SCAN+rVV10 relaxed the slabs at a cutoff of 570 eV with a shifted 2×2 mesh. rev-vdW-DF2, RPBE-D3, HSE06-D3 and ωB97M-V are self-consistent single points on those structures, at 510 eV (570 for ωB97M-V). D3 is the dftd3 library's, with zero damping for RPBE and Becke–Johnson damping for HSE06. The free adsorbate is in a box, at Γ. The DFT code's cutoffs are the middle of a smooth edge, and its single points have its search for lower electronic states. The slab's runs have no spin, and that with the adsorbate was tested for a magnetic state.", "slab": "The slab was cut from the bulk crystal, with 3 trilayers, of which the lowest is held. Its back has split water, which stands in for the crystal below. Its cell has 78 O, 12 H and 36 Ti, and one adsorbate on one side, which is 0.87 per nm².", "search": "The learned potential PET-MAD with D3 proposed poses from 80 starts and 24 further moves, and a second search proposed other sites for a product. DFT took a few steps in 15 trials, and went on to relax 11. The search was for the whole molecule, and didn't look for its reactions, whose products may lie much lower. Starts were put in contact, so a barrier may lie between the gas and a structure here.", "known_errors": "Against 25 measured energies of small molecules on bare MgO, TiO₂ and ZnO, r²SCAN+rVV10 passed our check. It missed them by 0.12 eV on average (20% of their mean), always binding too strongly, and changes between like cases by 0.08 eV (23%). The other methods' errors in the energies were 9% in rev-vdW-DF2, 17% in RPBE-D3, 24% in HSE06-D3 and 19% in ωB97M-V. None of those adsorbates split or took the slab's atoms, so this case counts as unchecked. In 76 adsorptions of molecules on silicon and, less often, its oxide and nitride, mostly weak ones, the mean differences from our values corrected to CCSD(T) were 8% (0.05 eV) for r²SCAN+rVV10, 10% for rev-vdW-DF2, 12% for ωB97M-V, 15% for RPBE-D3 and 17% for HSE06-D3. In 70 random cases, two searches that were at least as thorough as this one differed by over 0.05 eV in five (by up to 1.2 eV, or about 50%), and in a sixth only one of them found a minimum with the molecule whole. So a lower structure is missed in a few per cent or more. In 25 cases, 1.3 to 2 times the area moved the energy by 0.02 eV on average (1%), and 0.19 at most. In 27 cases on nine crystalline faces, a slab half as thick again moved it by 0.01 eV on average (1%) and 0.08 at most, but on rutile TiO₂(110) the thickness moved it by up to 0.3 eV (12%).", "notes": ["Binding on this face swings with the number of layers. On the bare slab, split water is bound about 0.1 eV (8%) more strongly than the mean for six and seven layers, and NH₃ within 2% of it. The slab's highest filled level lies in its lower half, about 0.3 eV inside the upper half's gap."], "outcome": "No start stayed whole when DFT relaxed it, even one that began with no bond to the surface, so there is no value for the whole adsorbate. The rest is for the lowest product of those starts or of the same at other sites, which needn't be the lowest that there is.", "energy_of_that_product_eV": {"r²SCAN+rVV10": -1.71, "rev-vdW-DF2": -1.48, "RPBE-D3": -1.35, "HSE06-D3": -1.63, "ωB97M-V": -1.75}, "agreement": "The 5 functionals agree on the sign. They span 0.40 eV, or 23% of r²SCAN+rVV10's value.", "in_r²SCAN+rVV10": {"geometry": {"about": "A bond here is a distance within 0.4 Å of the sum of two covalent radii, or 0.3 Å with H.", "binding": "It is split into F (bonded to the surface's Ti) and H (bonded to the surface's O). Within the adsorbate 1 F–H bond opened.", "bonds_to_the_surface": {"adsorbate F to surface Ti (which had bonds to 5 O)": {"ang": [1.78], "bond_index_ICOBI": [0.87]}, "adsorbate H to surface O (which had bonds to 2 Ti)": {"ang": [0.97], "bond_index_ICOBI": [0.78]}}, "height_of_its_lowest_F_over_the_outermost_O_ang": 0.74, "largest_move_in_the_slab_but_for_H_ang": {"Ti": 0.4}, "shortest_distance_to_its_periodic_images_ang": 9.77}, "rVV10's_term_within_the_whole_eV": -0.12, "bader_charges_e": {"net_on_the_adsorbate's_atoms": -0.01, "at_its_closest_bonds_before_and_after": {"adsorbate F": [-0.72, -0.63], "surface Ti (which had bonds to 5 O)": [2.33, 2.4], "adsorbate H": [0.72, 0.62], "surface O (which had bonds to 2 Ti)": [-1.04, -1.23]}}, "dipole_of_the_free_adsorbate_debye": 1.79, "shift_of_the_vacuum_level_on_adsorption_eV": -0.02, "structure": {"about": "In Å, from the slab's nearest atom, with z along the outward normal.", "cell_ang": [[10.972, 0.0, 0.0], [3.312, 10.46, 0.0], [0.0, 0.0, 27.0]], "adsorbate": ["F -1.76 2.40 0.71", "H -0.37 0.50 0.74"], "nearest_atoms_of_the_slab": ["O 0.00 0.00 0.00", "Ti -1.87 2.55 -1.07", "Ti -1.24 -1.00 -1.23", "Ti 1.33 0.88 -1.23", "O -2.36 0.66 -1.25", "O 0.09 2.45 -1.25", "O -1.39 4.44 -1.17", "O -3.81 2.66 -1.17", "O -2.35 -1.78 -0.06", "O 2.41 1.70 -0.06", "O 0.07 -0.10 -2.59", "O -3.78 5.17 -0.03", "O 0.04 -2.54 -1.15", "O 2.41 -0.80 -1.15", "Ti -4.25 0.83 -1.49", "Ti 0.50 4.31 -1.49"]}}, "orbital_levels_from_the_vacuum_eV": {"about": "A thin slab's edges differ from a thick crystal's, and may be those of either face. An empty level within 1.2 eV of the vacuum is left out.", "r²SCAN+rVV10": {"clean_slab_over_the_whole_zone": {"highest_filled": -7.53, "lowest_empty": -5.3}, "free_adsorbate": {"highest_filled": -10.07}, "clean_slab_on_the_mesh": {"highest_filled": -7.59, "lowest_empty": -5.22}, "with_the_adsorbate_on_the_mesh": {"highest_filled": -7.58, "lowest_empty": -5.16, "shares_of_those_on_the_adsorbate": [0.0, 0.0]}}, "HSE06": {"clean_slab_over_the_whole_zone": {"highest_filled": -8.26, "lowest_empty": -4.88}, "free_adsorbate": {"highest_filled": -11.42}, "clean_slab_on_the_mesh": {"highest_filled": -8.33, "lowest_empty": -4.82}, "with_the_adsorbate_on_the_mesh": {"highest_filled": -8.33, "lowest_empty": -4.75, "shares_of_those_on_the_adsorbate": [0.0, 0.0]}}}, "runs_below": "They are those on the slab with its adsorbate, and any that ran out of memory. The references' had like inputs, and are left out with their warnings. The first steps were stopped after six on purpose, which the DFT code can call a failure.", "run_times": ["search for poses with the learned potential PET-MAD-S 1.6.0 and D3 (128 atoms): 946 s on 16 vCPUs (AMD EPYC).", "r²SCAN+rVV10 first steps from several poses in the DFT code, 4 runs (128 atoms): 401 to 910 s each on 8 vCPUs (AMD EPYC).", "r²SCAN+rVV10 relaxation, 11 runs (128 atoms): 303 to 820 s each on 8 vCPUs (AMD EPYC).", "relaxations with a learned potential, and not DFT (128 atoms): 36 s on one shared H100.", "r²SCAN+rVV10 single point (128 atoms): 418 s on 16 vCPUs (AMD EPYC).", "rev-vdW-DF2 and RPBE single points (128 atoms): 108 s on 8 vCPUs (AMD EPYC).", "HSE06 single point (128 atoms): 35 s on one H200.", "ωB97M-V single point (128 atoms): 55 s on one H200."]}